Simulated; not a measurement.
{"formula": "K2Mo2O7", "space_group": "P-1", "property": "relaxed structure and ground state", "method": {"name": "PBEsol", "program": "dft", "in_general": "The crystal is relaxed with density functional theory in a plane-wave PAW code, using PBEsol, a GGA functional, with spin. DFT starts from a learned potential's guess (PET-MAD or PET-OMat) where that lies near the starting structure, and from the starting structure too where the guess goes far. A few collinear magnetic orders are tried wherever a moment survives, and the relaxation keeps the starting symmetry unless such an order lowers it. All this is at 0 K, for perfectly ordered crystals, without zero-point energy, spin–orbit coupling, a Hubbard U or long-range dispersion forces."}, "values": {"volume_Å3_per_atom": 15.83, "density_g_per_cm3": 3.64, "formation_energy_eV_per_atom": -2.119, "band_gap_eV": 3.4, "least_direct_gap_eV": 3.4, "magnetic_order": "none"}, "structure": {"cell": {"a": 6.966, "b": 7.229, "c": 7.553, "alpha": 82.13, "beta": 67.65, "gamma": 85.13}, "sites": [["K", "2i", 0.1961, 0.3398, 0.3454], ["K", "2i", 0.2591, 0.8799, 0.064], ["Mo", "2i", 0.2494, 0.414, 0.8114], ["Mo", "2i", 0.3284, 0.8503, 0.555], ["O", "2i", 0.0169, 0.5867, 0.1446], ["O", "2i", 0.1184, 0.9627, 0.7164], ["O", "2i", 0.213, 0.71, 0.4552], ["O", "2i", 0.3204, 0.2697, 0.9836], ["O", "2i", 0.3524, 0.6495, 0.7667], ["O", "2i", 0.3774, 0.3143, 0.5953], ["O", "2i", 0.443, 0.0336, 0.3589]], "relaxed_in": "PBEsol", "starting_structure": "a measured one from the Crystallography Open Database", "before_relaxation": {"space_group": "P-1", "cell": {"a": 6.95, "b": 7.24, "c": 7.51, "alpha": 82.5, "beta": 68, "gamma": 88}, "sites": [["K", "2i", 0.191, 0.3342, 0.3467], ["K", "2i", 0.2627, 0.8816, 0.0627], ["Mo", "2i", 0.255, 0.4122, 0.8045], ["Mo", "2i", 0.328, 0.8496, 0.5528], ["O", "2i", 0.0159, 0.5869, 0.1488], ["O", "2i", 0.1211, 0.9584, 0.7163], ["O", "2i", 0.211, 0.7072, 0.4487], ["O", "2i", 0.3221, 0.2749, 0.9817], ["O", "2i", 0.3384, 0.6463, 0.7686], ["O", "2i", 0.3829, 0.3165, 0.5852], ["O", "2i", 0.4449, 0.0365, 0.355]]}}, "measured": ["Measured at an unlisted temperature: a = 6.950 Å, b = 7.240 Å, c = 7.510 Å, α = 82.50°, β = 68.00° and γ = 88.00° (Kristallografiya 16, 742, 1971; COD 1530332). The relaxed volume is 0.3% larger. In the measured cell, the relaxed fractional coordinates put every atom within 0.10 Å of its measured place."], "notes_on_the_results": {"notes": ["Relaxed K₂Mo₂O₇: space group P-1, 22 atoms in the primitive cell, 15.83 Å³ per atom, 3.64 g/cm³", "Neighbours: K1 has 8 O (7 at 2.62 to 2.93 and 1 at 3.42 Å) [1 more O at 3.55 Å]. K2 has 9 O at 2.68 to 3.31 Å. Mo1 has 4 O (1 at 1.75, 2 at 1.76 and 1 at 1.84 Å) [MoO₄ tetrahedron, angles 105 to 114°]. Mo2 has 6 O (3 at 1.73 to 1.82 and 3 at 2.05 to 2.26 Å) [MoO₆ octahedron, uneven bonds, angles 76 to 104°]. O1 has 1 Mo at 1.76 Å and 2 K at 2.68 and 2.71 Å. O2 has 1 Mo at 1.73 Å and 3 K (1 at 2.77, 1 at 3.10 and 1 at 3.42 Å). O3 and O4 have 1 Mo at 1.75 Å and 3 K at 2.64 to 2.95 Å. O5 has 2 Mo at 1.84 and 2.05 Å (124° apart) and 2 K at 2.82 and 2.93 Å. O6 has 2 Mo at 1.76 and 2.26 Å (140° apart) and 1 K at 2.62 Å. O7 has 2 Mo at 1.82 and 2.20 Å (103° apart) and 3 K (1 at 2.70, 1 at 3.09 and 1 at 3.31 Å). The shortest Mo–Mo distance is 3.16 Å, K–K 3.64 Å and K–Mo 3.72 Å.", "Formation energy: −2.119 eV per atom, from bcc K (space group Im-3m), bcc Mo (space group Im-3m) and O₂ molecules.", "Magnetism: no moments survive from a start with parallel spins.", "Band gap (PBEsol): 3.40 eV, direct, at a point near k = (0.42, −0.35, 0.48). The valence bands are as high at the zone-boundary point k = (0.5, 0.5, 0.5), to within 0.01 eV. Here k is in the reciprocal axes of the conventional cell."]}, "run_times": {"this_calculation": ["The learned potential PET-MAD, first guess at the structure, which DFT may not use (22 atoms): 13 s on 4 vCPUs (Intel Xeon).", "PBEsol single point, 2 runs (22 atoms): 7 s (120 k-points) and 23 s (36 k-points, spin-polarised) on 16 vCPUs.", "PBEsol relaxation (22 atoms, 36 k-points, 9 steps): 12 s on 16 vCPUs (AMD EPYC).", "PBEsol single point with band energies, 3 runs (22 atoms, 36 k-points): from 5 s (bands at 31 k-points) to 15 s (bands at 126 k-points) on 16 vCPUs, summing to 28 s.", "Together these used 20 vCPU-minutes."]}}